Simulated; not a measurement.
{"material": "amorphous Si₅₈N₄₂ at 2.301 g/cm³", "family": "covalent amorphous films", "design": {"base": "Si", "second": "N", "second_percent": 42, "third": null, "third_percent": 0, "fourth": null, "fourth_percent": 0, "packing": 83}, "nominal_atomic_percent": {"N": 42.0, "Si": 58.0}, "method": "One cell of this glass, which learned potentials quenched from the melt and DFT then relaxed. One cell's values scatter about the glass's. Springs hindered gas molecules from forming while it was hot, and where there is Si they also hinder any O from bonding to C or H. The density is an input. So fast a quench leaves far more dangling bonds than a real film has, and the composition may really crystallise or unmix. VASP then calculated the cells in r²SCAN+rVV10 at one k-point, without spin. A cell counts as relaxed if no force is over 0.15 eV/Å. A learned potential proposes how the ions follow a strain or a field, and directions in which it slides are pinned. That can leave one cell's modulus a fifth too high. The moduli are Voigt's averages, an upper bound. Neighbours are counted within 0.4 Å of the sum of their covalent radii but not across four-membered rings, and their means are over the atoms other than hydrogen. The mean bond length averages each kind of bond's median, and leaves out bonds to hydrogen. The formation energy is from the elements' crystals and molecules, whose runs had their own cutoff and k-meshes, with no correction. The electrons' responses are plain r²SCAN's. The spectrum is of independent electrons on a finer mesh, with the empty bands raised by HSE06's shift. The index is at 633 nm, from ε∞ in a finite field, with that spectrum's dispersion. A defect's absorption can pull a cell's index below √ε∞.", "check_against_measurements": {"summary": "Against measurements on deposited films, at their measured densities, this method's mean error, and its root-mean-square error in a change, were: Young's modulus 15% high and 31% (9 cases, and 4 with no value); index 31% high and 76% (10 cases, and 7 with no value); dielectric constant κ 4% low and 23% (13 cases, and 1 with no value). Over amorphous materials of all sorts, they were 1% high and 2% for 50 bond lengths, and 1% high and 13% for 53 coordination numbers. The index did no better than predicting no change. No formation energy or thermal conductivity was compared.", "properties": {"Young's modulus": {"bar": "missed, with an error in a change of 31%, against a bar of 22% and 143% for predicting no change", "least_change_taken_as_resolved": "37%"}, "dielectric constant κ": {"bar": "missed, with an error in a change of 23%, against a bar of 15% and 40% for predicting no change", "least_change_taken_as_resolved": "27%"}, "mean bond length": {"bar": "missed, with an error in a change of 2.7% among films, against a bar of 2% and 22% for predicting no change", "least_change_taken_as_resolved": "4%"}, "mean coordination number": {"bar": "missed, with an error in a change of 13% (15% among films), against a bar of 10% and 69% for predicting no change", "least_change_taken_as_resolved": "17%"}}, "failed": {"refractive index": "an error in a change of 76%, against a bar of 3.5% and 18% for predicting no change"}}, "atoms_in_the_cell": {"N": 42, "Si": 58}, "density_g_per_cm3": 2.301, "youngs_modulus_gpa": 146.074, "mean_coordination": 3.46, "mean_bond_length_angstrom": 1.941, "formation_energy_ev_per_atom": -0.625, "pressure_gpa": -5.198, "static_dielectric_constant": 10.628, "refractive_index": 2.779, "bulk_modulus_gpa": 81.264, "shear_modulus_gpa": 60.843, "electronic_dielectric_constant": 7.02, "hse06_gap_between_levels_at_gamma_ev": 1.077, "failures": [], "structure_from_the_learned_potential": {"cubic_cell_side_angstrom": 11.696, "positions_angstrom": {"N": [[9.986, 4.921, 9.998], [8.612, 4.401, 7.555], [6.059, 4.64, 2.872], [8.75, 1.978, 3.306], [1.64, 5.666, 1.281], [4.035, 5.636, 9.891], [11.348, 6.991, 11.586], [10.67, 4.487, 0.915], [8.64, 6.494, 0.091], [1.147, 2.832, 1.283], [5.802, 1.798, 3.419], [4.431, 3.284, 5.539], [6.151, 9.992, 9.74], [5.631, 5.224, 0.365], [11.566, 3.921, 7.889], [7.287, 3.112, 5.419], [5.363, 3.221, 10.241], [2.743, 2.949, 10.623], [4.393, 10.6, 7.684], [0.532, 4.735, 3.328], [7.94, 2.93, 9.822], [5.088, 7.809, 11.379], [3.229, 5.155, 3.827], [2.938, 2.303, 3.431], [4.003, 8.428, 8.861], [4.396, 0.526, 10.756], [1.204, 5.16, 10.141], [2.813, 4.114, 7.949], [1.837, 0.486, 11.648], [4.671, 7.045, 2.465], [4.701, 2.598, 1.105], [10.192, 3.707, 5.275], [7.104, 5.591, 9.666], [11.539, 2.662, 10.665], [6.25, 0.864, 8.725], [5.732, 0.616, 5.85], [3.793, 1.626, 7.713], [5.919, 3.568, 7.724], [2.398, 7.661, 11.091], [3.862, 11.694, 2.169], [1.464, 3.548, 5.51], [11.652, 2.05, 3.574]], "Si": [[11.502, 4.128, 9.681], [9.104, 8.638, 6.507], [5.798, 2.215, 5.098], [3.006, 11.18, 10.757], [6.479, 8.817, 10.964], [7.394, 0.48, 0.423], [10.512, 6.824, 6.79], [0.522, 4.402, 1.637], [5.988, 11.685, 10.208], [7.899, 7.08, 10.272], [2.753, 4.453, 9.698], [10.173, 4.5, 6.829], [11.1, 9.413, 9.604], [7.068, 4.325, 6.659], [6.299, 11.028, 4.722], [10.493, 10.725, 2.877], [4.259, 2.252, 11.13], [8.436, 4.484, 9.285], [1.828, 5.917, 3.045], [10.138, 5.753, 11.561], [4.979, 0.51, 7.453], [11.006, 8.691, 0.213], [6.476, 6.371, 5.314], [5.995, 3.819, 1.3], [7.64, 5.361, 3.416], [6.419, 2.536, 9.051], [5.581, 4.955, 10.369], [8.028, 2.663, 11.607], [3.862, 7.348, 10.202], [0.026, 3.535, 4.451], [9.56, 7.961, 8.701], [3.698, 8.495, 2.617], [1.44, 1.839, 2.672], [0.865, 9.498, 7.919], [3.043, 3.581, 4.572], [5.633, 6.813, 1.039], [8.644, 3.375, 4.364], [6.751, 8.819, 6.088], [4.876, 5.731, 3.621], [5.002, 10.434, 2.75], [2.766, 9.036, 0.47], [4.225, 3.143, 7.286], [1.378, 2.195, 11.388], [1.387, 3.803, 7.15], [11.696, 8.642, 5.877], [3.051, 9.968, 8.628], [7.299, 0.946, 2.933], [4.32, 1.664, 2.517], [10.287, 1.442, 2.576], [9.159, 9.116, 1.777], [0.749, 9.665, 1.963], [1.54, 8.216, 3.722], [5.43, 9.331, 8.249], [7.071, 9.998, 1.203], [1.275, 6.398, 11.444], [7.966, 6.984, 1.64], [2.121, 11.622, 1.64], [10.341, 2.805, 0.41]]}}, "structure_relaxed_by_dft": {"cubic_cell_side_angstrom": 11.696, "positions_angstrom": {"N": [[9.989, 4.908, 10.007], [8.612, 4.389, 7.552], [6.051, 4.635, 2.882], [8.734, 1.973, 3.298], [1.634, 5.664, 1.297], [4.04, 5.638, 9.903], [11.36, 6.988, 11.59], [10.682, 4.474, 0.902], [8.649, 6.502, 0.079], [1.162, 2.83, 1.278], [5.778, 1.824, 3.438], [4.413, 3.288, 5.552], [6.137, 9.997, 9.744], [5.645, 5.227, 0.375], [11.563, 3.886, 7.892], [7.279, 3.126, 5.416], [5.376, 3.221, 10.259], [2.743, 2.955, 10.619], [4.382, 10.613, 7.697], [0.539, 4.701, 3.334], [7.94, 2.927, 9.822], [5.119, 7.8, 11.368], [3.223, 5.158, 3.841], [2.929, 2.312, 3.427], [4.004, 8.451, 8.871], [4.358, 0.527, 10.748], [1.201, 5.154, 10.141], [2.808, 4.122, 7.952], [1.829, 0.5, 11.649], [4.637, 7.03, 2.438], [4.686, 2.605, 1.106], [10.183, 3.676, 5.267], [7.119, 5.586, 9.674], [11.535, 2.658, 10.675], [6.233, 0.871, 8.736], [5.732, 0.627, 5.854], [3.789, 1.639, 7.711], [5.913, 3.583, 7.728], [2.397, 7.65, 11.086], [3.854, 0.012, 2.168], [1.461, 3.526, 5.509], [11.642, 2.026, 3.55]], "Si": [[11.499, 4.116, 9.68], [9.185, 8.681, 6.485], [5.783, 2.236, 5.118], [2.964, 11.192, 10.731], [6.504, 8.815, 10.95], [7.322, 0.499, 0.495], [10.518, 6.793, 6.777], [0.521, 4.385, 1.64], [5.95, 11.69, 10.214], [7.924, 7.068, 10.247], [2.753, 4.461, 9.698], [10.177, 4.495, 6.818], [11.309, 9.206, 9.532], [7.068, 4.337, 6.662], [6.299, 11.055, 4.713], [10.504, 10.664, 3.127], [4.252, 2.256, 11.133], [8.45, 4.475, 9.282], [1.815, 5.903, 3.058], [10.145, 5.744, 11.559], [4.972, 0.515, 7.458], [11.013, 8.701, 0.173], [6.488, 6.377, 5.308], [5.993, 3.815, 1.299], [7.641, 5.35, 3.389], [6.415, 2.54, 9.053], [5.591, 4.959, 10.381], [8.045, 2.649, 11.593], [3.873, 7.358, 10.205], [0.02, 3.497, 4.448], [9.626, 7.884, 8.663], [3.661, 8.482, 2.589], [1.44, 1.831, 2.665], [0.834, 10.005, 7.799], [3.031, 3.582, 4.576], [5.651, 6.817, 1.043], [8.638, 3.372, 4.348], [6.805, 8.805, 6.114], [4.867, 5.741, 3.617], [4.985, 10.434, 2.719], [2.684, 9.041, 0.47], [4.221, 3.159, 7.294], [1.376, 2.198, 11.384], [1.387, 3.756, 7.157], [11.659, 8.695, 5.97], [3.015, 9.968, 8.614], [7.266, 0.965, 2.97], [4.312, 1.682, 2.523], [10.265, 1.389, 2.56], [9.238, 9.083, 1.787], [0.712, 9.68, 2.019], [1.498, 8.195, 3.712], [5.419, 9.35, 8.246], [7.182, 9.989, 1.14], [1.284, 6.38, 11.45], [8.003, 6.999, 1.649], [2.122, 11.6, 1.625], [10.336, 2.786, 0.398]]}}, "run_times": ["melt and quenches on learned NEPs in LAMMPS, and an anneal on PET-MAD-S 1.6, 6 runs (100 atoms): 2,469 to 5,975 s each on 4 vCPUs (AMD EPYC, Intel Xeon).", "r²SCAN+rVV10 relaxation in VASP, 5 runs (100 atoms): 708 to 1,169 s each on 16 vCPUs (AMD EPYC, Intel Xeon).", "r²SCAN response to a field in VASP, 4 runs (100 atoms): 1,042 to 3,832 s each on 16 vCPUs (AMD EPYC, Intel Xeon).", "r²SCAN response to a field in VASP (again, by damped steps, as the Born charges had missed their sum rule), 3 runs (100 atoms): 6,311 to 7,394 s each on 16 vCPUs (AMD EPYC).", "r²SCAN+rVV10 force constants in VASP, 4 runs (100 atoms): 801 to 1,565 s each on 16 vCPUs (AMD EPYC, Intel Xeon).", "r²SCAN+rVV10 elastic constants in VASP, 5 runs (100 atoms): 770 to 1,224 s each on 16 vCPUs (AMD EPYC, Intel Xeon).", "HSE06 levels in VASP, 4 runs (100 atoms): 108 to 127 s each on 16 vCPUs (AMD EPYC, Intel Xeon).", "r²SCAN optical spectrum in VASP, 4 runs (100 atoms): 388 to 1,026 s each on 16 vCPUs (AMD EPYC, Intel Xeon).", "r²SCAN response to a field in VASP (again, by damped steps, as the Born charges had missed their sum rule), with no result: 10,956 s on 16 vCPUs (AMD EPYC)."]}